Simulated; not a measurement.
{"formula": "CaSO4", "space_group": "I4_1/amd", "property": "relaxed structure and formation energy", "method": {"name": "r²SCAN", "program": "dft", "known_error": "On oxides and halides in our tests, it missed measured formation enthalpies by 0.07 eV per atom and volumes by 1% on average. Its competing phases and elements may have used any of our builds. Put on one zero, their energies agreed within 0.13 meV per atom in nine of ten, but about one magnetic run in fifty ended in another state."}, "notes": ["A learned potential took the relaxation's first steps, and DFT finished it. No distortion of lower symmetry was looked for, except any that an order of spins or orbitals brings, so the crystal may be unstable against one.", "The hull is built from a list of measured and predicted phases of these elements, in the same method. Most of those were relaxed by a learned potential and then loosely by DFT, which in a few left the potential's cell as it was.", "The formation energy is relative to fcc Ca, orthorhombic S₈ and O₂ molecules.", "The gap in r²SCAN is typically 20 to 30% too narrow, by our tests."], "structure": {"origin_choice": 2, "cell": {"a": 6.999, "c": 6.06}, "sites": [["Ca", "4a", 0, 0.75, 0.125], ["S", "4b", 0, 0.25, 0.375], ["O", "16h", 0, 0.0812, 0.2279]], "relaxed_in": "r²SCAN", "before_relaxation": {"source": "a calculated one from the Alexandria database", "space_group": "I4_1/amd", "origin_choice": 2, "cell": {"a": 7.109, "c": 6.102}, "sites": [["Ca", "4a", 0, 0.75, 0.125], ["S", "4b", 0, 0.25, 0.375], ["O", "16h", 0, 0.0827, 0.2275]]}}, "values": {"formation_energy_eV_per_atom": -2.375, "energy_above_hull_meV_per_atom": 16, "cohesive_energy_eV_per_atom": 5.11, "band_gap_eV": 6.79, "gap_is_direct": true, "least_direct_gap_eV": 6.79, "density_g_per_cm3": 3.05, "volume_Å3_per_atom": 12.37, "magnetic_order": "none", "dimensions_of_bonding": 3, "is_polar": false, "nearest_neighbours_Å": {"S–O": 1.48, "Ca–O": 2.4}, "neighbours": {"Ca": "8 O (4 at 2.40 and 4 at 2.44 Å) [distorted CaO₈ triangular dodecahedron]", "S": "4 O at 1.48 Å", "O": "1 S at 1.48 Å and 2 Ca at 2.40 and 2.44 Å"}, "shortest_distances_of_other_pairs_Å": {"Ca–Ca": 3.81}, "lowest_mixture_of_other_formulas": [{"formula": "CaS2O7", "space_group": "P-1", "share_of_atoms": 0.833, "formation_energy_eV_per_atom": -1.92, "structure_is_by_analogy": true}, {"formula": "CaO", "space_group": "Fm-3m", "share_of_atoms": 0.167, "formation_energy_eV_per_atom": -3.219, "structure_is_from": "the Materials Project"}], "energy_above_that_mixture_meV_per_atom": -239}, "measured": ["Measured on CaSO4 (Cmcm): cohesive energy 2887.8 kJ/mol (298 K, enthalpy of atomisation at 298.15 K).", "Measured on CaSO4 (Cmcm): cohesive energy 2887.8 kJ/mol, or 4.9883 eV per atom (298 K, enthalpy of atomisation at 298.15 K).", "Measured on CaSO4 (Cmcm): cohesive energy 4.9883 eV per atom (298.15 K, enthalpy of atomisation at 298 K).", "Measured on CaSO4 (Cmcm): density 2.96 g/cm³ (anhydrous).", "Measured on CaSO4 (anhydrite, Cmcm): density 2.98 g/cm³ (from specific gravity).", "Measured on CaSO4 (anhydrite, Cmcm): density 2.963 g/cm³ (single crystal, 298 K).", "Measured on CaSO4 (insoluble form, Cmcm): formation enthalpy -1434.1 kJ/mol (298 K).", "Measured on CaSO4 (anhydrite, Cmcm): formation enthalpy -342.4 kcal/mol (298 K).", "Measured on CaSO4 (Cmcm): formation enthalpy -1435 kJ/mol, or -2.479 eV/atom (298 K).", "Measured on CaSO4 (Cmcm): volume 12.71 Å³/atom (diffraction).", "Measured on CaSO4 (Cmcm): volume 12.76 Å³/atom (diffraction).", "Measured on CaSO4 (Cmcm): volume 12.73 Å³/atom (diffraction)."], "notes_on_the_results": {"notes": ["Through its 8 O, Ca shares edges with 4 Ca and 2 S, and corners with 4 S. Through its 4 O, S shares edges with 2 Ca, and corners with 4 Ca.", "The crystal lies 16 meV per atom above another structure of this formula, a measured one (COD 9017811) in space group Cmcm. That structure has a formation energy of −2.392 eV per atom and 12.7 Å³ per atom, and is listed with 12 atoms in its primitive cell. On its own mesh of k-points, that structure's gap is 6.9 eV in r²SCAN.", "No moments survive from a start with parallel spins.", "The band gap is direct, at Γ."]}, "run_times": {"relaxation_and_ground_state": ["The learned potential PET-MAD, first guess at the structure, which DFT may not use (12 atoms): 11 s on 4 vCPUs (AMD EPYC).", "r²SCAN single point, 2 runs (12 atoms): 7 s (256 k-points) and 10 s (4×4×4 k-mesh, spin-polarised) on 4 vCPUs (Intel Xeon).", "r²SCAN relaxation (12 atoms, 4×4×4 k-mesh, 6 steps): 9 s on 4 vCPUs (AMD EPYC).", "r²SCAN single point with band energies, 3 runs (12 atoms, 4×4×4 k-mesh): from 4 s (bands at 8 k-points) to 8 s (bands at 60 k-points) on 4 vCPUs (Intel Xeon), summing to 16 s.", "Together these used 3.5 vCPU-minutes."]}}